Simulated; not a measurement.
{"formula": "LaYbS3", "space_group": "Cmcm", "property": "relaxed structure and formation energy", "method": {"name": "r²SCAN", "program": "our DFT code", "known_error": "On compounds other than oxides and halides in our tests, it missed measured formation enthalpies by 0.06 eV per atom and volumes by 1.6% on average. Its competing phases and elements may have used any of our builds. Put on one zero, their energies agreed within 0.13 meV per atom in nine of ten, but about one magnetic run in fifty ended in another state."}, "notes": ["The values with spin–orbit coupling rest on a further run, with no atom moved and the spins started along c. All the others leave it out. In our tests on six compounds, our DFT code and VASP differed by 0.01 eV per atom on average in the coupling's effect on the formation energy.", "The hull is built from a list of measured and predicted phases of these elements, in the same method. Most of those were relaxed by a learned potential and then loosely by DFT, which in a few left the potential's cell as it was.", "A label such as S1 counts that element's sites, in the structure's order.", "The formation energy is relative to double hcp La, fcc Yb and orthorhombic S₈.", "r²SCAN binds trivalent Yb too weakly, by about 0.6 eV for each Yb atom beyond its usual error, and divalent YbCl₂ by 0.4, in our tests against measurement. It also puts Yb's filled 4f levels too high, which narrows the gap of a compound of divalent Yb or closes it.", "r²SCAN can give a metal moments that are too large, or that the real one lacks, and can choose the wrong order."], "caution": "Some of these results are doubtful; see the notes after them.", "structure": {"cell": {"a": 3.954, "b": 12.639, "c": 9.584}, "sites": [["La", "4c", 0, 0.2535, 0.25], ["Yb", "4a", 0, 0, 0], ["S", "4c", 0, 0.9164, 0.25], ["S", "8f", 0, 0.3586, 0.5636]], "relaxed_in": "r²SCAN", "before_relaxation": {"source": "a measured one from the Crystallography Open Database", "space_group": "Cmcm", "cell": {"a": 3.924, "b": 12.632, "c": 9.514}, "sites": [["La", "4c", 0, 0.2535, 0.25], ["Yb", "4a", 0, 0, 0], ["S", "4c", 0, 0.9165, 0.25], ["S", "8f", 0, 0.3585, 0.5611]]}}, "values": {"formation_energy_eV_per_atom": -2.294, "energy_above_hull_meV_per_atom": 52, "cohesive_energy_eV_per_atom": 5.26, "band_gap_eV": 0.0, "states_at_fermi_level_per_eV_per_atom": 0.16, "unenhanced_sommerfeld_coefficient_mJ_per_K2_per_mol_of_atoms": 0.37, "density_g_per_cm3": 5.66, "volume_Å3_per_atom": 23.95, "magnetic_order": "antiferromagnetic", "kind_of_order_is_decided_in_this_method": true, "net_moment_μB_per_formula_unit": 0.0, "formation_energy_with_spin_orbit_eV_per_atom": -2.314, "band_gap_with_spin_orbit_eV": 0.0, "states_at_fermi_level_with_spin_orbit_per_eV_per_atom": 0.23, "dimensions_of_bonding": 3, "is_polar": false, "nearest_neighbours_Å": {"Yb–S": 2.62, "La–S": 2.85}, "neighbours": {"La": "8 S (2 at 2.85, 4 at 3.02 and 2 at 3.29 Å)", "Yb": "6 S (2 at 2.62 and 4 at 2.73 Å) [YbS₆ octahedron, angles 87 to 93°]", "S1": "2 Yb at 2.62 Å and 2 La at 2.85 Å", "S2": "2 Yb at 2.73 Å (93° apart) and 3 La (2 at 3.02 and 1 at 3.29 Å)"}, "shortest_distances_of_other_pairs_Å": {"La–La": 3.95, "Yb–Yb": 3.95}, "lowest_mixture_of_other_formulas": [{"formula": "La2Yb3S7", "space_group": "C2/m", "share_of_atoms": 0.8, "formation_energy_eV_per_atom": -2.395, "structure_is_by_analogy": true}, {"formula": "LaS2", "space_group": "Pnma", "share_of_atoms": 0.2, "formation_energy_eV_per_atom": -2.15, "structure_is_from": "the Materials Project"}], "energy_above_that_mixture_meV_per_atom": 52}, "measured": ["Measured at an unlisted temperature: a = 3.924 Å, b = 12.632 Å and c = 9.514 Å (Journal of Solid State Chemistry 177, 709, 2004; COD 1532896). The relaxed volume is 1.6% larger. In the measured cell, the relaxed fractional coordinates put every atom within 0.03 Å of its measured place.", "Measured on LaYbS3 (Pnma): band gap 1.6 eV (diffuse reflectance).", "Measured on LaYbS3 (β, NdYbS3 type): density 5.79 g/cm³ (single crystal, X-ray).", "Measured: volume 23.58 Å³/atom (diffraction)."], "notes_on_the_results": {"notes": ["DFT reaches this structure both by itself and after a learned potential has taken the relaxation's first steps. No distortion of lower symmetry was looked for, except any that an order of spins or orbitals brings, so the crystal may be unstable against one.", "The states at the Fermi level are averaged over about 0.1 eV. Its bands overlap so little that this average may be what gives it most of them, so they and the Sommerfeld coefficient are only rough.", "Through its 8 S, La shares faces with 2 La, edges with 4 La and 6 Yb, and corners with 4 Yb. Through its 6 S, Yb shares edges with 6 La and 2 Yb, and corners with 4 La and 2 Yb (Yb–S–Yb 132°).", "Another structure of this formula, a measured one (COD 4001295) in space group Pnma, lies 2 meV per atom above the crystal, which counts as a tie, and its volume is about 2% smaller.", "The relaxed crystal is itself among the listed phases, one from the Materials Project, and the Materials Project or the COD lists a sample in its space group.", "Any gap is under 0.05 eV, as the valence and conduction bands touch or nearly do. They are at most 0.04 eV apart.", "With spin–orbit coupling any gap is at most 0.03 eV.", "With an open 4f shell on Yb, the crystal may really have a gap: in our tests r²SCAN left none in NaYbS₂, to which HSE06 gave 2.2 eV."]}, "run_times": {"relaxation_and_ground_state": ["Our DFT code, r²SCAN single point, 7 runs (10 atoms): from 14 s (144 k-points, light settings) to 25 s (162 k-points, spin-polarised, light settings) on 4 vCPUs, summing to 2.3 min.", "Our DFT code, r²SCAN single point, 12 runs (spin-polarised): from 11 s (10 atoms, 144 k-points, light settings) to 80 s (20 atoms, 320 k-points) on 16 vCPUs (AMD EPYC), summing to 4.8 min.", "Our DFT code, r²SCAN relaxation, 2 runs (10 atoms, spin-polarised): 12 s (80 k-points, 4 steps) and 21 s (162 k-points, 6 steps) on 16 vCPUs (AMD EPYC).", "Our DFT code, r²SCAN single point with band energies, 2 runs (20 atoms, 320 k-points, spin-polarised): 74 s (bands at 10 k-points) and 3.2 min (bands at 154 k-points) on 16 vCPUs (AMD EPYC).", "Our DFT code, r²SCAN single point with density of states (20 atoms, 40 k-points, 320-point k-mesh for the density of states, spin-polarised): 1.9 min on 16 vCPUs (AMD EPYC).", "Our DFT code, r²SCAN+SOC single point with density of states (20 atoms, 40 k-points, 320-point k-mesh for the density of states): 29 min on 16 vCPUs (AMD EPYC).", "Our DFT code, r²SCAN+SOC single point with band energies (20 atoms, 40 k-points, bands at 11 k-points): 61 s on 16 vCPUs (AMD EPYC).", "Together these used 11 vCPU-hours."]}}